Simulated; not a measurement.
{"formula": "Na8Si7O18", "space_group": "R-3m", "property": "band gap under pressure", "method": {"name": "r²SCAN, from cells of slightly less and more volume with the shape and atoms relaxed, at 0 K", "program": "dft", "known_error": "In our tests of r²SCAN on nine mostly stiff crystals without moments, the gap's dE/d ln V was on average 1.0 eV from the measured one and its dE/dP 7 meV per GPa, though a soft crystal's error per GPa can be many times that."}, "notes": ["The remaining notes are on the crystal's structure and ground state.", "The measured crystal that matches it was made under high pressure, and may be only metastable at normal pressure.", "The gap in r²SCAN is typically 20 to 30% too narrow, by our tests."], "caution": "Some of these results are doubtful; see the notes after them.", "values": {"gap_slope_with_pressure_meV_per_GPa": null, "gap_slope_with_log_volume_eV": null, "least_direct_gap_slope_with_log_volume_eV": -6.72, "hydrostatic_bulk_modulus_GPa": 131}, "structure": {"cell": {"a": 9.896, "c": 12.995}, "sites": [["Na", "6c", 0, 0, 0.2349], ["Na", "9d", 0.5, 0, 0.5], ["Na", "9e", 0.5, 0, 0], ["Si", "3a", 0, 0, 0], ["Si", "18h", 0.1557, 0.8443, 0.5724], ["O", "18g", 0.2655, 0, 0.5], ["O", "18h", 0.0834, 0.9166, 0.0854], ["O", "18h", 0.1105, 0.8895, 0.6775]], "relaxed_in": "r²SCAN", "starting_structure": "a measured one from the Crystallography Open Database"}, "ground_state": {"method": "r²SCAN", "program": "dft", "energy_above_hull_meV_per_atom": 30, "band_gap_eV": 5.4, "magnetic_order": "none"}, "notes_on_the_results": {"notes": ["With 2% less and more volume (steps of 0.02 in ln V), and the shape and atoms relaxed, the pressure changes by +2.73 and −2.50 GPa, which is a bulk modulus of 131 GPa. Each 1% of volume changes a by 0.30% and c by 0.40%.", "The r²SCAN gap changes by +115 meV when squeezed and by −129 meV when stretched. Those make no single slope, as the top of the valence bands moves to another k-point when squeezed. The squeezed side alone gives a dE/d ln V of −5.77 eV and the stretched side −6.46, and neither counts as a result.", "The least direct gap changes by +130 meV when squeezed and by −138 meV when stretched, so its dE/d ln V is −6.72 eV and its dE/dP is 51.4 meV per GPa."]}, "run_times": {"this_property": ["r²SCAN relaxation in a fixed cell, 5 runs (33 atoms, 108 k-points): from 8 s (1 step) to 17 s (5 steps) on 16 vCPUs (AMD EPYC), summing to 63 s.", "r²SCAN single point with band energies, 3 runs (33 atoms, 32 k-points, bands at 24 k-points): 8 s each on 16 vCPUs (AMD EPYC), summing to 24 s.", "Together these used 23 vCPU-minutes."]}}